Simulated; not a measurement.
{"step": "Co(EtCp)2* → Co(cyclo[C(CHCH3)CHCHCHCH])(EtCp)* + H*", "abbreviations": {"EtCp": "ethylcyclopentadienyl, C7H9"}, "face": "CoAl(110)", "about": "Part of a network of reactions for the thermal atomic layer deposition of CoAl on itself. The slab was cut from the crystal at rev-vdW-DF2's lattice (a = 2.839 Å), and is 6.2 Å thick, with its lowest 50% of atoms held and Al and Co outermost. It's the face that NiAl and RhAl have lowest in rev-vdW-DF2, and its surface energy is 5% above that of CoAl's own lowest, (210), at the middle of the film's range of chemical potentials. In rev-vdW-DF2's tests of this slab with Cl, CO and an adatom, a finer k-mesh than the energies' moved an energy of adsorption by up to 0.02 eV (0.8%), a wider cell (where the site was the same) by 0.006 eV (0.3%), and more held layers by 0.04 eV (1.9%), where the percentages are of those energies' mean size. The clean slab has no moment in rev-vdW-DF2, but r²SCAN+rVV10 has a magnetic state that is 41 meV an atom lower, which isn't used.", "method": "Plane-wave PAW DFT in our DFT code. rev-vdW-DF2 made the structures and vibrations, from starts that learned potentials proposed, and r²SCAN+rVV10, optB88-vdW and RPBE are single points on those structures. optB88-vdW is close kin to rev-vdW-DF2, so their agreement shows little, and RPBE has no dispersion, so it binds large fragments too weakly. A star marks what is adsorbed. Each fragment is alone in its cell on a clean face, where a film that grows is crowded and rough. Energies are electronic, with no zero-point energy unless they say so. The slab is Al56Co56, with its lowest 56 atoms held, in a cell of 1.60 nm² by 25 Å, with a dipole correction. Its k-mesh is 2×2 shifted for structures and 2×2 shifted for energies, which are extrapolated from a Gaussian smearing of 0.2 eV. Each energy had a search for lower electronic states. rev-vdW-DF2's also tested for a magnet, and the other methods have spin only where it found one. Wavenumbers are with the slab held still, so by the reduced mass the stretch of a bond to one of its atoms is too low, by up to about half where that atom is much the lighter. Reactants and products are each at their lowest found, and apart, from runs that aren't among those timed here. For a metal complex that any cycle doses, a whole silane, H2, O2, O3 and N2O, that is only among the forms in which it lands from the gas. Free molecules and solids were relaxed in rev-vdW-DF2 too, in cells and meshes of their own, and each method has one cutoff for them and the slab. Atoms count as bonded within 1.22 times the sum of their covalent radii plus 0.1 Å, and hollows of different stacking aren't told apart.", "search": "The learned potential PET-MAD began 18 scans and 40 guesses with the bonds half made, and refined the lowest, which it also tried at 24 other places. Another learned potential climbed from 32 copies of the lowest tops. DFT tried 4 of the lowest paths, and a lower one may exist. Moves between sites and conformers are taken to be faster than the step. One calculator jumped between all these structures, which is the likely cause of any warning on its trajectory's energy.", "known_errors": ["Against 15 barriers of small molecules on Ru, Rh, Ir and NiAl, derived from measurements (three are those of functionals that match molecular beams, one of them RPBE), the mean absolute error was 0.41 eV (46% of the mean size) in rev-vdW-DF2, 0.50 (55%) in r²SCAN+rVV10, 0.35 (39%) in optB88-vdW and 0.16 (18%) in RPBE. On average rev-vdW-DF2 put the 7 from the gas 0.56 eV (77%) too low, the 5 splittings on the surface 0.29 eV (31%) too low and the 3 recombinations 0.28 eV (22%) too high. In rev-vdW-DF2, 29 differences between them of over 0.2 eV (0.87 on average) were 58% off, and 86% had the right sign. So rev-vdW-DF2 missed our pass mark (0.2 eV and 25%, with differences under 50% off and 85% right in sign). RPBE met it. Trends between faces are barely tested. No measured case had a halogen, a precursor or a large ligand, or was on Mo or a silicide.", "In all 26 whole reactions that were checked against tabulated enthalpies (of metal halides, carbonyls and RuO₄), all four methods put the way from the gaseous precursor to the film too far uphill, by a mean 1.6 to 1.9 eV a molecule (47% to 57% of the mean size). Their spread doesn't show this error, and how it's shared among the steps is unknown.", "A random 162 steps were searched again on PET-MAD alone, about three times as hard and from another seed. In rev-vdW-DF2 its top was over 0.1 eV lower (about 14% of a typical barrier) in 24, and that much higher in 11. Only 10 of the lower ones were converged saddles that lead to the products, and those were at most 0.5 eV lower.", "As a test of the program alone, VASP made r²SCAN+rVV10 single points on the same structures for 1099 steps of smaller fragments without spin. Its barriers differed from our DFT code's by a mean 0.004 eV (0.6% of their mean size), and by at most 0.03."], "outcome": "The top is a saddle that was converged on DFT's forces, with a negative curvature along its mode. DFT relaxations from its two sides gave the structures before and after it. Those could stop at 0.05 eV/Å, so either may be a shelf and no true minimum.", "top_above_the_reactants_eV": {"rev-vdW-DF2": 0.62, "r²SCAN+rVV10": 0.66, "optB88-vdW": 0.67, "RPBE": 0.77, "range": "0.15 eV, 22% of their mean size (0.05 eV without RPBE)"}, "top_above_the_free_molecule_eV": {"rev-vdW-DF2": -1.11, "r²SCAN+rVV10": -1.14, "optB88-vdW": -0.98, "RPBE": 0.89, "range": "2.03 eV, 197% of their mean size (0.16 eV without RPBE)", "signs": "differ, but only by RPBE's"}, "reaction_energy_eV": {"rev-vdW-DF2": -0.79, "r²SCAN+rVV10": -0.93, "optB88-vdW": -0.49, "RPBE": 0.36, "range": "1.29 eV, 201% of their mean size (0.44 eV without RPBE)", "signs": "differ, but only by RPBE's"}, "rates": {"about": "By transition-state theory, at kT/h over the highest in free energy of the top and the two sides, with no tunnelling, diffusion or count of equivalent paths. Where two fragments meet, a constant is per site, and is to be multiplied by both coverages. The adsorbate's atoms vibrate harmonically on a rigid slab, with imaginary modes and those under 50 cm⁻¹ raised to that, which understates the entropy of what is loosely bound.", "°C": [200, 300, 400], "forward": {"rev-vdW-DF2_zero_point_change_to_the_top_eV": -0.11, "rev-vdW-DF2_prefactor_over_the_top_at_300_°C_per_s": "6.9e+12", "log10_rate_constant_per_s": {"rev-vdW-DF2": [7.3, 8.3, 9.0], "r²SCAN+rVV10": [6.8, 7.9, 8.7], "optB88-vdW": [6.7, 7.9, 8.7], "RPBE": [5.7, 7.0, 7.9], "range": [1.6, 1.3, 1.1], "range_without_RPBE": [0.6, 0.4, 0.3]}}, "backward": {"rev-vdW-DF2_zero_point_change_to_the_top_eV": 0.14, "rev-vdW-DF2_prefactor_over_the_top_at_300_°C_per_s": "1.4e+14", "log10_rate_constant_per_s": {"rev-vdW-DF2": [-2.5, 0.5, 2.6], "r²SCAN+rVV10": [-4.4, -1.1, 1.2], "optB88-vdW": [0.2, 2.7, 4.4], "RPBE": [8.2, 9.3, 10.0], "range": [12.6, 10.4, 8.8], "range_without_RPBE": [4.6, 3.8, 3.2]}}, "from_the_gas": {"about": "Of an ideal gas that is trapped at every collision, and then either leaves or takes this step, on 15 sites a nm².", "collisions_per_site_and_s_at_10_Pa": [5200.0, 4700.0, 4300.0], "log10_chance_per_collision": {"rev-vdW-DF2": [0.0, 0.0, 0.0], "r²SCAN+rVV10": [0.0, 0.0, 0.0], "optB88-vdW": [0.0, 0.0, 0.0], "RPBE": [-15.4, -13.8, -12.7], "range": [15.4, 13.8, 12.7], "range_without_RPBE": [0.0, 0.0, 0.0]}}}, "in_rev-vdW-DF2": {"apart": {"Co(EtCp)2*": "C to 1 Co; C to 1 Al and 2 Co; H to 1 Co", "Co(cyclo[C(CHCH3)CHCHCHCH])(EtCp)*": "Co to 2 Al and 1 Co; C to 1 Al and 1 Co (×2); C to 1 Al and 2 Co; H to 1 Co; C to 1 Co (×3)", "H*": "H to 2 Co"}, "along_the_path": {"before": {"eV_against_the_top_on_the_structures_mesh": -0.67, "parting_C6–H7_Å": 1.11, "bonded": "C to 1 Al and 2 Co; H to 1 Co; C to 1 Co"}, "top": {"eV_against_the_top_on_the_structures_mesh": 0.0, "parting_C6–H7_Å": 1.44, "bonded": "C to 1 Co (×3); H to 1 Co"}, "after": {"eV_against_the_top_on_the_structures_mesh": -0.6, "parting_C6–H7_Å": 2.33, "bonded": "C to 1 Co; H to 1 Al and 2 Co"}}, "at_the_top": {"bonds_to_the_slab_Å": {"C6–Co(s)": [2.3], "H7–Co(s)": [1.57], "C14–Co(s)": [2.29], "C16–Co(s)": [2.14]}, "own_bonds_Å": {"C2–C6": 1.52, "Co1–C9": 2.18, "C6–C9": 1.46, "Co1–C10": 2.02, "C9–C10": 1.45, "Co1–C12": 1.96, "C10–C12": 1.44, "Co1–C14": 2.12, "C12–C14": 1.46, "Co1–C16": 2.16, "C9–C16": 1.47, "C14–C16": 1.47, "C18–C22": 1.53, "Co1–C25": 2.09, "C22–C25": 1.5, "Co1–C26": 2.07, "C25–C26": 1.43, "Co1–C28": 2.03, "C26–C28": 1.43, "Co1–C30": 2.06, "C28–C30": 1.44, "Co1–C32": 2.08, "C25–C32": 1.44, "C30–C32": 1.42}, "bader_charge_e": -0.13, "bader_charges_e": {"Co1": 0.68, "C2": 0.02, "C6": -0.07, "C9": -0.09, "C10": -0.15, "C12": -0.13, "C14": -0.19, "C16": -0.21, "C18": 0.03, "C22": 0.07, "C25": -0.09, "C26": -0.1, "C28": -0.11, "C30": -0.1, "C32": -0.12}, "work_function_eV": {"clean": 5.01, "with_it": 3.59}, "d_band_centre_of_the_bonded_atoms_when_clean_eV": -0.72, "largest_move_of_a_slab_atom_Å": 0.23, "wavenumbers_cm-1": "844i 30 38 49 60 70 84 87 97 139 191 205 207 219 225 230 244 273 286 340 354 387 396 423 436 469 479 536 558 572 578 624 627 759 771 797 807 812 816 830 836 851 855 877 889 896 953 963 967 1002 1013 1021 1031 1033 1035 1039 1044 1052 1114 1181 1195 1197 1220 1247 1266 1295 1298 1324 1343 1351 1353 1359 1364 1391 1406 1423 1428 1436 1441 1447 1458 1720 2906 2922 2945 2951 2953 2989 2992 3008 3019 3065 3097 3119 3128 3130 3132 3140 3148", "structure_Å": "Co1 0.00 0.00 4.04; C2 1.39 3.26 2.99; H3 1.32 3.09 4.08; H4 2.06 4.12 2.83; H5 0.40 3.55 2.61; C6 1.93 2.01 2.32; H7 2.59 2.57 1.16; H8 2.91 1.74 2.74; C9 1.06 0.83 2.33; C10 1.45 -0.50 2.73; H11 2.46 -0.81 2.98; C12 0.30 -1.37 2.67; H13 0.31 -2.44 2.85; C14 -0.83 -0.59 2.18; H15 -1.86 -0.91 2.29; C16 -0.38 0.81 2.08; H17 -1.02 1.67 2.26; C18 -3.54 1.33 4.07; H19 -3.29 2.33 4.44; H20 -3.09 1.21 3.08; H21 -4.63 1.29 3.93; C22 -3.08 0.23 5.03; H23 -3.63 0.34 5.99; H24 -3.36 -0.76 4.64; C25 -1.61 0.22 5.35; C26 -0.84 -0.94 5.68; H27 -1.21 -1.96 5.69; C28 0.51 -0.53 5.94; H29 1.34 -1.18 6.18; C30 0.57 0.90 5.80; H31 1.46 1.52 5.93; C32 -0.73 1.36 5.43; H33 -1.01 2.39 5.22; Co(s) 1.79 1.83 0.02; Co(s) -0.58 0.18 0.04"}}, "notes": ["Co(EtCp)2* is taken as it lands from the gas, with no full bond from its Co to the slab. A form with one may be much lower, and may be the one in which it lands on another face.", "Whatever has over nine atoms other than H is in a wider cell than the rest. Each energy is taken against its own cell's clean slab.", "In RPBE the reactant lies above the free molecule at this structure, so that method's rates here mean little."], "run_times": ["a search for a fragment's poses with the learned potential PET-MAD (145 atoms): 1,789 s on 16 vCPUs (AMD EPYC).", "a search for a step's saddles with the learned potential PET-MAD (145 atoms): 2,398 s on 16 vCPUs (AMD EPYC).", "rev-vdW-DF2 search for a saddle and its ends in our DFT code, with the learned potential PET-MAD choosing the steps, 2 runs (145 atoms): 1,106 to 1,889 s each on 16 vCPUs (AMD EPYC).", "rev-vdW-DF2 relaxation of a slab in our DFT code (112 atoms): 90 s on 16 vCPUs (AMD EPYC).", "rev-vdW-DF2 single point on a slab in our DFT code, with a search for lower electronic states, 3 runs (112 to 145 atoms): 39 to 7,390 s each on 16 vCPUs (AMD EPYC, Intel Xeon).", "r²SCAN+rVV10 single point on a slab in our DFT code, with a search for lower electronic states, 2 runs (112 to 145 atoms): 201 to 229 s each on 16 vCPUs (AMD EPYC).", "optB88-vdW single point on a slab in our DFT code, with a search for lower electronic states, 2 runs (112 to 145 atoms): 44 to 59 s each on 16 vCPUs (AMD EPYC).", "RPBE single point on a slab in our DFT code, with a search for lower electronic states, 2 runs (112 to 145 atoms): 37 to 90 s each on 16 vCPUs (AMD EPYC, Intel Xeon).", "searches for saddles and their ends with a learned potential, and not DFT (145 atoms): 22 s on one shared H100.", "rev-vdW-DF2 force constants of an adsorbate by finite differences in our DFT code, 6 runs (145 atoms): 771 to 1,781 s each on 16 vCPUs (AMD EPYC, Intel Xeon)."]}